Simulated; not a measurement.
{"formula": "BaVO3", "space_group": "Pm-3m", "property": "plasma frequency and Fermi velocity", "method": {"name": "r²SCAN+U (U = 1 eV on V)", "program": "The DFT code and BoltzTraP2 26.3.1", "known_error": "In our tests on 28 metals, its plasma frequencies missed the measured ones by 13% in the median and were mostly too high, most of all in the magnets Fe and FeSn, at 1.7 and 2.6 times the measured."}, "notes": ["BoltzTraP2 interpolated the bands from 140 irreducible k-points. The sums over the Fermi surface are at 300 K, without spin–orbit coupling. The plasma frequency is Drude's, unscreened. All electrons are taken to have one mean free path λ, which isn't calculated. Correlations that make electrons heavier are left out.", "These figures depend on the U, and this method can leave a real Mott insulator metallic.", "These are the figures of the magnetic order that is given, and can change much with that order.", "The remaining notes are on the crystal's structure and ground state.", "A real form can lie above another if it is made at high pressure or temperature. DFT can also misrank two forms, as r²SCAN puts rutile above anatase, and hcp Co above bcc.", "r²SCAN+U can choose the wrong magnetic order, or give one to a crystal that really has none.", "A U can give moments to a compound with one d electron that really has none, as it does the metal SrVO₃, and VO₂, whose ions really pair."], "caution": "The crystal's structure or ground state is in some doubt; see the notes after the results.", "values": {"plasma_frequency_eV": 3.11, "rms_fermi_velocity_1e5_m_per_s": 3.92, "resistivity_times_mean_free_path_1e-16_ohm_m2": 19.9, "spin_polarisation_of_current_percent": 100}, "structure": {"cell": {"a": 3.939}, "sites": [["Ba", "1a", 0, 0, 0], ["V", "1b", 0.5, 0.5, 0.5], ["O", "3c", 0, 0.5, 0.5]], "relaxed_in": "r²SCAN+U (U = 1 eV on V)", "starting_structure": "a calculated one from the Materials Project"}, "ground_state": {"method": "r²SCAN+U", "program": "dft", "energy_above_hull_meV_per_atom": 94, "magnetic_order": "ferromagnetic"}, "notes_on_the_results": {"notes": ["The mean plasma frequency is 3.11 eV for the majority spin and 0.00 eV for the minority spin, which add in squares. In these sums the two spins have 0.29 and 0.00 states per eV and atom. With one relaxation time, the current's spin polarisation is 100%, in favour of the majority spin.", "The remaining notes are on the crystal's structure and ground state.", "Another structure of this formula, one from the Materials Project in space group C2, lies 29 meV per atom below the crystal.", "The lowest calculated mixture of competing phases rests on the fitted energy of V, with which that metal's compounds are usually off by 0.1 eV for each of its atoms, and seldom by over 0.3. Alloys and other metal-rich compounds of V are left out in r²SCAN+U, and one of them might lower the mixture.", "The V ions lie on a symmetry axis and, by a rough count from the net moment, may have their d level partly filled, and no run started from a Jahn–Teller distortion that alternates from ion to ion. So r²SCAN+U could have missed a gap that needs such a distortion, or an order of the orbitals or charges.", "The crystal comes out as a metal with its U, which suits insulators: a U favours moments, and an order of charges or orbitals that would open a gap can be missed."]}, "run_times": {"this_property": ["r²SCAN+U single point with band energies, 2 runs (5 atoms, 1,458 k-points, spin-polarised): 22 s (bands at 60 k-points) and 32 s (bands at 140 k-points) on 4 vCPUs (Intel Xeon).", "r²SCAN+U single point with band energies (5 atoms, 1,458 k-points, bands at 320 k-points, spin-polarised): 7 s on 16 vCPUs (AMD EPYC).", "BoltzTraP2, band interpolation and Boltzmann transport, 2 runs (5 atoms, 3 bands): 4 s (140 irreducible k-points) and 5 s (60 irreducible k-points) on 4 vCPUs (AMD EPYC).", "Together these used 6.1 vCPU-minutes."]}}